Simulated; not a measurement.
{"formula": "Pd4Ag3Au", "space_group": "I4/mmm", "property": "optical response and colour of a metal", "method": {"name": "r²SCAN", "program": "dft", "known_error": "In our tests on 21 metals, its reflectance near 633 nm missed the measured one by 4 percentage points in the median, but by 19 to 28 in copper, TiN and AuAl₂, and in an earlier test by 38 in VN."}, "notes": ["The spectrum is that of independent particles, without local fields or spin–orbit coupling. The free electrons' damping isn't calculated, but taken as 0.1 eV. The transitions between bands are smeared by 0.1 eV, and their lifetimes, which would smooth peaks and dips, are left out.", "A reflectance is a flat surface's at normal incidence, and the colour is that of its mirror reflection in daylight. They and ε are means over polarisations. The film is free-standing and has that mean ε, and the sunlight is AM1.5G. The sphere is far smaller than the wavelength, and a value for a range is a mean over photon energy.", "r²SCAN puts the filled d bands of Ag too high, so any transitions from them begin too low, in a true metal by some tenths of an eV.", "The lowest plasmon is taken as the first energy at which ε₁ rises through zero with an ε₂ under 2, or under 5 if that zero is sharp."], "structure": {"cell": {"a": 3.997, "c": 16.066}, "sites": [["Pd", "8g", 0, 0.5, 0.1251], ["Ag", "2a", 0, 0, 0], ["Ag", "4e", 0, 0, 0.25], ["Au", "2b", 0, 0, 0.5]], "relaxed_in": "r²SCAN", "starting_structure": "a calculated one from the Alexandria database"}, "values": {"unscreened_plasma_energy_of_free_electrons_eV": 6.28, "polarisation_of_plasmon_and_onset": "none, as they are those of the mean ε", "lowest_plasmon_eV": null, "interband_onset_eV": null, "reflectance_percent": {"450 nm": 50, "550 nm": 54, "633 nm": 59, "650 nm": 60}, "permittivity_at_633_nm": {"ε1": -6.3, "ε2": 14}, "interband_ε2": {"0.5 eV": 28, "0.75 eV": 21, "1 eV": 22, "1.25 eV": 20, "1.5 eV": 17, "2 eV": 13, "3 eV": 11, "5 eV": 4.7}, "plasmonic_quality_−ε1/ε2_at_633_nm": 0.45, "colour_CIELAB": {"L*": 79, "a*": 1, "b*": 4, "C*": 5}, "sunlight_absorbed_by_an_opaque_piece_percent": 35, "daylight_through_a_10_nm_film_percent": 32, "width_of_hyperbolic_range_eV": 0.0, "absorption_of_a_small_sphere_in_water_um2_per_um3": {"400 to 700 nm": 21, "700 to 1350 nm": 5.7}, "mean_interband_ε2_from_800_to_2500_nm": 21}, "ground_state": {"method": "r²SCAN", "program": "dft", "energy_above_hull_meV_per_atom": 12, "magnetic_order": "none"}, "notes_on_the_results": {"notes": ["The free electrons' plasma energy is 6.28 eV (6.2 across c and 6.4 along c). The mean ε₁ first rises through zero at 6.98 eV, but with an ε₂ of 2.5 that is too damped to count as a plasmon. With such a loss a zero counts only if its width is under a fifth of its energy, and this one's width is 4.69 eV. The mean ε has no plasmon up to 24 eV.", "The mean ε₂ of the transitions between bands is already over 1 at 0.3 eV, the lowest energy that is looked at, so no onset is given.", "The absorption of a small sphere of it in water has no strong, clear peak between 0.5 and 5 eV, but rises to 96 μm² per μm³ by 5 eV. The sphere's plasmon needs ε₁ near −3.5 and a small ε₂."]}, "run_times": {"this_property": ["r²SCAN single point with independent-particle optics (8 atoms, 512 k-points, 134 bands, k·p interpolation between the k-points): 2.4 min on 4 vCPUs (AMD EPYC)."]}}